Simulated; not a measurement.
{"material": "amorphous Si₅₆Al₂₃B₂₁ oxynitride with 40% N", "nominal_atomic_percent": {"Al": 9.26, "B": 8.46, "N": 23.89, "O": 35.84, "Si": 22.55}, "how_its_cells_were_made": "The learned potential PET-MAD-S 1.6 cooled 6 melts of about 98 atoms (starting temperature 4100 to 4500 K) at 110 to 120 K/ps, with its pressure corrected to DFT's, to 45% of their starting temperature, and then to 300 K in a few ps. VASP, in r²SCAN+rVV10 without spin, then relaxed each glass's atoms and volume at 0 K. Springs kept the hot anions from pairing. So fast a quench leaves more disorder than a real glass has, and the composition may really crystallise or unmix.", "cell": "Number 4 of 6. One cell's values scatter about the glass's.", "atoms_in_the_cell": {"Al": 9, "B": 8, "N": 23, "O": 35, "Si": 22}, "structure": {"method": "A learned potential's quench, last relaxed in r²SCAN+rVV10 by our DFT code.", "cubic_cell_side_angstrom": 10.352, "positions_angstrom": {"Al": [[0.08, 5.54, 4.96], [2.99, 5.93, 7.3], [7.75, 3.08, 5.28], [9.47, 0.68, 9.27], [3.09, 7.05, 0.12], [6.17, 0.29, 5.32], [7.56, 8.99, 9.87], [3.7, 3.95, 1.56], [4.82, 4.97, 9.29]], "B": [[8.68, 2.12, 2.69], [6.29, 7.86, 5.88], [8.19, 6.28, 5.08], [4.49, 0.49, 3.74], [2.26, 1.4, 6.64], [1.61, 4.6, 0.81], [7.21, 4.06, 8.57], [0.45, 2.85, 10.11]], "N": [[2.72, 5.45, 0.94], [6.92, 6.53, 5.72], [8.59, 4.89, 4.71], [1.74, 0.19, 5.91], [6.13, 4.76, 8.0], [10.14, 1.07, 7.65], [4.04, 6.64, 8.94], [8.13, 4.78, 9.53], [3.24, 1.48, 7.74], [8.36, 8.65, 2.97], [6.04, 3.75, 5.43], [3.31, 10.17, 3.28], [9.44, 7.1, 4.83], [6.05, 0.48, 3.22], [4.57, 1.29, 4.92], [0.47, 4.34, 10.35], [1.56, 2.66, 6.45], [4.74, 3.13, 2.87], [1.07, 4.3, 4.03], [9.65, 3.13, 2.5], [7.52, 2.86, 3.27], [8.19, 5.64, 2.02], [4.14, 3.16, 10.14]], "O": [[7.36, 1.41, 6.12], [0.73, 9.2, 3.78], [4.33, 5.75, 6.24], [7.83, 0.16, 8.73], [9.59, 9.47, 10.21], [1.43, 7.93, 9.83], [9.75, 2.05, 10.29], [9.38, 9.82, 5.48], [1.46, 5.32, 6.21], [7.93, 7.35, 0.43], [5.83, 5.35, 0.44], [9.41, 2.69, 5.59], [1.59, 2.34, 9.52], [3.96, 0.64, 0.82], [3.96, 9.26, 8.6], [1.29, 1.54, 3.52], [3.65, 8.32, 1.15], [6.39, 8.16, 8.97], [10.3, 7.55, 1.55], [5.21, 8.01, 6.73], [1.92, 3.36, 1.68], [0.03, 8.88, 7.68], [9.94, 3.87, 7.86], [3.43, 3.79, 5.05], [1.54, 9.85, 1.2], [7.42, 2.69, 8.33], [2.06, 7.4, 7.34], [5.47, 1.09, 9.13], [8.63, 0.79, 2.46], [3.09, 4.36, 8.24], [10.14, 6.41, 8.58], [6.65, 8.97, 5.17], [6.33, 2.07, 0.99], [5.71, 0.23, 7.11], [6.93, 9.74, 0.92]], "Si": [[0.51, 8.76, 0.61], [8.52, 4.35, 3.08], [7.42, 10.0, 2.4], [4.41, 0.34, 8.09], [8.71, 7.31, 1.94], [2.95, 2.87, 8.83], [1.76, 0.09, 4.16], [5.82, 5.19, 6.34], [4.73, 3.0, 4.66], [3.16, 9.77, 1.59], [9.79, 4.9, 9.1], [0.16, 10.14, 6.63], [6.1, 2.19, 2.59], [9.56, 8.71, 4.29], [7.39, 5.68, 0.43], [1.93, 3.94, 5.43], [6.99, 1.21, 7.76], [4.95, 7.94, 8.32], [0.91, 3.02, 2.98], [10.27, 2.58, 6.92], [4.97, 1.73, 0.19], [0.82, 7.61, 8.25]]}}, "density": {"method": "The volume that VASP's r²SCAN+rVV10 gave after the learned potential's quench.", "known_error": "It was 4% from the measured density (root mean square) in 45 oxide glasses and dense films.", "g_per_cm3": 2.74}, "thermal_conductivity": {"method": "Calculated by the harmonic theory of Allen and Feldman, in r²SCAN+rVV10 without spin, by our plane-wave PAW DFT code. That relaxed the cell's atoms again at its volume, to 0.003 eV/Å, and found its force constants by perturbation theory, at 500 eV and Γ. They were interpolated to 4×4×4 wavevectors, with the long-ranged forces of the Born charges. A mode's diffusivity sums its couplings to the others by the heat flux, and we gave that sum's delta function a Gaussian's standard deviation of 1.8 meV, which is four spacings of the lower half of the modes. The modes have Bose–Einstein statistics, and the structure is frozen at every temperature. Anharmonicity, the long free paths of sound waves, any electrons' heat and a film's interfaces are left out.", "known_error": "It usually reads low, and it failed its check on films. For about 55 bulk oxide glasses at room temperature, it gave a median 0.8 of the measured value, and 0.65 to 1.1 for eight in ten. About a quarter of those were measured as diffusivities, which we multiplied by our own heat capacities. For 19 oxide and nitride films the median was 0.8 too, but that range was 0.5 to 1.6, and it predicted the changes between one laboratory's films no better than assuming none. In–Zn and In–Ga–Zn oxides read 0.45 to 0.75, and no oxide of Hf or Zr could be checked. Other temperatures are nearly unchecked, and the cold values can be much lower still, as Si₃N₄'s was at 100 K.", "cautions": ["Some of these results are doubtful; see the notes after them."], "at_300_k_w_per_m_k": 1.17, "along_x_y_and_z_at_300_k_w_per_m_k": [1.12, 1.4, 1.0], "by_temperature_w_per_m_k": {"100 K": 0.461, "150 K": 0.722, "200 K": 0.918, "250 K": 1.06, "300 K": 1.17, "400 K": 1.32, "500 K": 1.42, "600 K": 1.48}, "notes_on_the_results": {"cautions": ["In this cell, halving or doubling the Gaussian changes the value at 100 K by 10%."]}}, "dielectric_response": {"method": "Perturbation theory in r²SCAN+rVV10 by our DFT code, on a shifted 2×2×2 mesh, with the ions' part from the harmonic modes at Γ. One soft mode can dominate that part in a cell.", "known_error": "These weren't themselves checked against measurements. In 356 oxide cells both constants were a median 2% above those of a method in VASP, whose static constant erred by about 25% against measured oxides. That one was 1.6 to 1.8 times too high for five of nine films with much La or Zr, and only 0.4 to 0.6 of the four highest measured constants, those of Nb₂O₅, SrTa₂O₆, LaLuO₃ and a bismuth borate.", "electronic_dielectric_constant": 3.04, "static_dielectric_constant": 6.63, "mean_born_charges_e": {"Al": 2.81, "B": 2.05, "N": -2.15, "O": -1.84, "Si": 3.28}}, "run_times": ["r²SCAN+rVV10 relaxation, perturbation theory with a field and Allen–Feldman sums in our DFT code (97 atoms): 333 s on 16 vCPUs (AMD EPYC)."]}